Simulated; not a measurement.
{"formula": "C10H8Dy2N4O14S", "space_group": "C2/c", "property": "point defect", "of": {"defect": "F on O's site", "site": ["O", "8f", 0.2385, 0.4012, 0.6809]}, "method": {"name": "HSE06 supercell at one k-point, with the atoms held where r²SCAN+rVV10 left them after a search in PBEsol, and corrected for its size", "program": "VASP 6.6.1, with our DFT code for the band gap and the permittivities, and pydefect 0.10.1 for the correction"}, "notes": ["Only the nearest neighbours are listed, so longer bonds may be left out.", "The remaining notes are on the crystal's structure and ground state.", "Dy is calculated as trivalent, with its 4f electrons held in the core, so their moment and levels are left out. Its PAW file is pslibrary's, regenerated with an added f projector that was set by agreement with VASP.", "The gap in r²SCAN+rVV10 is usually too narrow, but the 4f levels that are left out, above all Pr's and Tb's, can really lie inside a wide gap, and make the real one narrower still."], "caution": "Some of these results are doubtful; see the notes after them.", "values": {"host_band_gap_eV": 4.52, "stable_charges": null, "transition_levels": [{"charges": "+1/-1", "above_valence_band_eV": null, "below_conduction_band_eV": null}]}, "structure": {"cell": {"a": 20.935, "b": 6.584, "c": 12.869, "beta": 108.91}, "sites": [["Dy", "8f", 0.1474, 0.0662, 0.2858], ["C", "8f", 0.0823, 0.4764, 0.0876], ["C", "8f", 0.1261, 0.3894, 0.9596], ["C", "8f", 0.1322, 0.2323, 0.0337], ["C", "8f", 0.1543, 0.4241, 0.8696], ["C", "8f", 0.1646, 0.0318, 0.0446], ["O", "8f", 0.0413, 0.1101, 0.6999], ["O", "8f", 0.0493, 0.1426, 0.333], ["O", "8f", 0.1599, 0.3958, 0.3424], ["O", "8f", 0.173, 0.2744, 0.8255], ["O", "8f", 0.169, 0.0627, 0.633], ["O", "8f", 0.186, 0.041, 0.4728], ["O", "8f", 0.2385, 0.4012, 0.6809], ["N", "8f", 0.0939, 0.4591, 0.4961], ["N", "8f", 0.1054, 0.2897, 0.1134], ["H", "8f", 0.058, 0.4297, 0.6327], ["H", "8f", 0.0795, 0.3244, 0.4563], ["H", "8f", 0.2203, 0.4089, 0.7416], ["H", "8f", 0.2154, 0.2785, 0.6426], ["S", "4e", 0, 0.013, 0.25]], "relaxed_in": "r²SCAN+rVV10", "starting_structure": "a measured one from the Crystallography Open Database"}, "ground_state": {"method": "r²SCAN+rVV10", "program": "our DFT code", "energy_above_hull_meV_per_atom": 103, "magnetic_order_without_4f_moments": "none"}, "notes_on_the_results": {"notes": ["Charges from +3 to −1 were calculated, in a supercell of 156 atoms whose images lie 11.0 Å apart. There, at one mean-value k-point, away from Γ, VASP relaxed 19 defect structures with PBEsol, and then, with r²SCAN+rVV10, the best at each charge that the defect held. A relaxation stops, often at its first step in the second functional, once it is predicted to gain under 4 meV more in the first or 8 meV in the second, and that gain is counted. One that runs out of steps may have up to 50 meV left. The size correction (after Kumagai and Oba) uses a static permittivity of 4.7 to 6.1 by axis. Of three sites it is on the one that is lowest at a charge of +1, by 0.99 and 1.15 eV in PBEsol. Its other charges were started only there, and on another site its levels may differ. Of the seven sites that O has, only three were calculated.", "VASP then ran HSE06 on two of the defect's structures and on the perfect cell, with the atoms held. Those are the states that were stable in r²SCAN or might become so, and the hybrid hasn't tested any other charge. The valence-band top is the perfect cell's highest level, moved by r²SCAN's step from its k-point to the true top, and the gap of 4.5 eV is HSE06's by our DFT code. The 4f electrons of Dy are held in the core, so any band edge, level or trapping that they would bring is left out.", "The study in r²SCAN has these doubts. At a charge of −1, but for the move of the conduction-band bottom to HSE06's, electrons are bound hardly more deeply than in the perfect crystal, if at all, and may lie on the host. So that charge isn't counted. Whether a charge more negative than +1 is stable isn't known, since that turns on an energy that this method can't give. The hybrid ran only on its structures, so a level beside a charge of −1 isn't settled here either.", "As the Fermi level rises through the gap, the defect's charge seems to go from +1 to −1. (+1/−1) isn't settled: at a charge of 0, the search for a trapped electron found only one that has at most a quarter of its orbital on any one atom, and whose depth this method can't give. Such a carrier can still be a small polaron that one atom shares with its neighbours. By r²SCAN or r²SCAN+rVV10, with the self-interaction taken out, most that we examined had over two thirds of their orbital on seven atoms. Whatever that state's energy, the charges +1 and −1 cross 3.48 eV above the valence-band top and 1.04 eV below the conduction-band bottom, so the donor level is at least that deep. The charge of −1 may not be stable at all, since the state at a charge of 0 may lie lower.", "Counting from the valence-band top, the study from r²SCAN+rVV10's energies, in the same gap, has (+1/−1) unsettled at 3.35 eV. Not all of that study's levels are settled.", "At a charge of +1, it has 2 H at 1.42 Å, where O had 2 H at 0.98 Å, and lies 0.3 Å off the site, and 2 H atoms have moved 0.6 to 0.7 Å away from the defect's site. At a charge of −1, it has 1 H at 2.01 Å and 1 Dy at 2.06 Å, where O had 2 H at 0.98 Å (of which 1 H is now 2.65 Å away), and lies 0.7 Å off the site, and 2 H atoms have moved 1.6 Å off their sites.", "At a charge of +1, HSE06 leaves a force of 0.7 eV/Å, net of any in the perfect cell, on an atom, so that state might gain up to some tenths of an eV by relaxing.", "HSE06 often makes so wide a gap too narrow, by a few tenths of an eV or, in the widest, by over 2 eV, so levels may lie further from one edge or both than is given, and one just inside the true gap may be missed."], "on_the_method": {"known_error": "Twenty donors' levels were 0.13 eV from measured ones on average, but the eight deeper than 0.1 eV were 0.3 off and the worst 1.2."}}, "run_times": {"this_property": ["Our DFT code, r²SCAN single point, 2 runs (78 atoms): 14 s (16 k-points) and 15 s (60 k-points) on 16 vCPUs.", "Our DFT code, r²SCAN single point with band energies, 3 runs (78 atoms): from 14 s (16 k-points, bands at 5 k-points) to 19 s (30 k-points, bands at 4 k-points) on 16 vCPUs, summing to 52 s.", "Our DFT code, HSE06 single point with band energies (78 atoms, 9 k-points, bands at 1 k-point): 4.7 min on 32 vCPUs (Intel Xeon).", "Our DFT code, r²SCAN DFPT Γ-point phonons, permittivity and Born charges with their ground state (78 atoms, 16 k-points): 2.7 h on 16 vCPUs (AMD EPYC).", "pydefect, finite-size charge corrections, 30 runs: 2 to 6 s each on 4 vCPUs, summing to 90 s.", "Its runs, timed or not, include those on the perfect crystal, and the semilocal search for the defect's structures."]}}